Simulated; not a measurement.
{"formula": "CsAlSiO4", "space_group": "Pna2_1", "property": "band gap under pressure", "method": {"name": "r²SCAN, from cells of slightly less and more volume with the shape and atoms relaxed, at 0 K", "program": "dft", "known_error": "In our tests of r²SCAN on nine mostly stiff crystals without moments, the gap's dE/d ln V was on average 1.0 eV from the measured one and its dE/dP 7 meV per GPa, though a soft crystal's error per GPa can be many times that."}, "notes": ["The remaining notes are on the crystal's structure and ground state.", "The gap in r²SCAN is typically 20 to 30% too narrow, by our tests."], "values": {"gap_slope_with_pressure_meV_per_GPa": 143, "gap_slope_with_log_volume_eV": -6.98, "least_direct_gap_slope_with_log_volume_eV": -6.98, "hydrostatic_bulk_modulus_GPa": 48.7}, "measured": ["Measured: bulk modulus 42 GPa (293 K, synchrotron powder diffraction to 10 GPa)."], "structure": {"cell": {"a": 8.936, "b": 9.446, "c": 5.436}, "sites": [["Cs", "4a", -0.0007, 0.2017, 0], ["Al", "4a", 0.1834, 0.4158, 0.4912], ["Si", "4a", 0.1899, 0.5846, 0.991], ["O", "4a", 0.0098, 0.5883, 0.9908], ["O", "4a", 0.2476, 0.2438, 0.4552], ["O", "4a", 0.2517, 0.487, 0.766], ["O", "4a", 0.2519, 0.5192, 0.2484]], "relaxed_in": "r²SCAN", "starting_structure": "a calculated one from the Materials Project"}, "ground_state": {"method": "r²SCAN", "program": "dft", "energy_above_hull_meV_per_atom": 0, "band_gap_eV": 5.38, "magnetic_order": "none"}, "notes_on_the_results": {"notes": ["With 2% less and more volume (steps of 0.02 in ln V), and the shape and atoms relaxed, the pressure changes by +1.00 and −0.95 GPa, which is a bulk modulus of 48.7 GPa. Each 1% of volume changes a by 0.74%, b by 0.13% and c by 0.13%.", "The r²SCAN gap changes by +137 meV when squeezed and by −142 meV when stretched, so dE/d ln V is −6.98 eV and dE/dP is 143.4 meV per GPa.", "The gap stays direct, so the least direct gap has nearly the same slope."]}, "run_times": {"this_property": ["r²SCAN relaxation in a fixed cell, 6 runs (28 atoms, 90 k-points): from 24 s (3 steps) to 48 s (6 steps) on 16 vCPUs (AMD EPYC), summing to 3.5 min.", "r²SCAN single point with band energies, 3 runs (28 atoms, 24 k-points, bands at 52 k-points): 20 to 27 s each on 16 vCPUs (AMD EPYC), summing to 73 s.", "Together these used 76 vCPU-minutes."]}}